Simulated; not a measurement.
{"formula": "BeI2", "space_group": "Ibam", "property": "point defect", "of": {"defect": "Mg on Be's site"}, "method": {"name": "HSE06 supercell at one k-point, with the atoms held where r²SCAN+rVV10 left them after a search in PBEsol, and corrected for its size", "program": "VASP 6.6.1, with our DFT code for the band gap and the permittivities, and pydefect 0.10.1 for the correction"}, "notes": ["Charges from +2 to −2 were calculated, in a supercell of 48 atoms whose images lie 12.0 Å apart. There, at one mean-value k-point, away from Γ, VASP relaxed 16 defect structures with PBEsol, and then, with r²SCAN+rVV10, the best at each charge that the defect held. A relaxation stops, often at its first step in the second functional, once it is predicted to gain under 4 meV more in the first or 8 meV in the second, and that gain is counted. One that runs out of steps may have up to 50 meV left. The size correction (after Kumagai and Oba) uses a static permittivity of 4.0 to 6.1 by axis.", "An electron that might trap itself beside it wasn't sought. Only the nearest neighbours are listed, so longer bonds may be left out.", "The remaining notes are on the crystal's structure and ground state.", "A real form can lie above another if it is made at high pressure or temperature. DFT can also misrank two forms, as r²SCAN puts rutile above anatase, and hcp Co above bcc.", "The gap of a halide in r²SCAN+rVV10 is typically 25 to 35% too narrow, by our tests.", "With spin–orbit coupling a gap in r²SCAN+rVV10 is usually too narrow, so it needn't be nearer the real one than the gap without."], "caution": "Some of these results are doubtful; see the notes after them.", "structure": {"cell": {"a": 5.985, "b": 11.329, "c": 6.01}, "sites": [["Be", "4a", 0, 0, 0.25], ["I", "8j", 0.224, 0.1186, 0]], "relaxed_in": "r²SCAN+rVV10", "starting_structure": "a measured one from the Crystallography Open Database"}, "values": {"host_band_gap_eV": 4.78, "stable_charges": [0], "further_charges_may_be_stable": true, "transition_levels": []}, "ground_state": {"method": "r²SCAN+rVV10", "program": "our DFT code", "energy_above_hull_meV_per_atom": 13, "magnetic_order": "none"}, "notes_on_the_results": {"notes": ["VASP then ran HSE06 on three of the defect's structures and on the perfect cell, with the atoms held. Those are the states that were stable in r²SCAN or might become so, and the hybrid hasn't tested any other charge. The valence-band top is the perfect cell's highest level, moved by r²SCAN's step from its k-point to the true top, and the gap of 4.8 eV is HSE06's by our DFT code. These values leave out spin–orbit coupling, which narrows the ground state's gap by 0.34 eV.", "The study in r²SCAN has these doubts. A hole traps itself beside it by 0.13 eV, and in the perfect crystal by 0.20 eV, so the defect hardly binds it, and the energy and levels at a charge of +1 aren't counted. The hybrid ran only on its structures, so a level beside a charge of +1 isn't settled here either.", "The defect is neutral at every Fermi level, with no level found in the gap. No positive state was found to be stable in the gap (though the crossing (+1/0) lies only 0.38 eV inside the valence band). No negative state was found to be stable in the gap (though the crossing (0/−1) lies only 0.23 eV inside the conduction band).", "Counting from the valence-band top, the study from r²SCAN+rVV10's energies, in the same gap, has (+1/0) at 0.13 eV. That study's energy at a charge of +1 isn't plain r²SCAN's, whose self-interaction tends to spread a carrier. The trapped hole's energy is taken from its orbital, as calculated in the same structure without that carrier. Not all of that study's levels are settled.", "At a charge of 0, it has 4 I at 2.69 Å and 2 Be at 3.11 Å, where Be had 4 I at 2.42 Å and 2 Be at 3.01 Å.", "HSE06 often makes so wide a gap too narrow, by a few tenths of an eV or, in the widest, by over 2 eV, so levels may lie further from one edge or both than is given, and one just inside the true gap may be missed.", "The remaining notes are on the crystal's structure and ground state.", "The crystal lies 13 meV per atom above another structure of this formula, a measured one (COD 1526855) in space group I4_1/acd."], "on_the_method": {"known_error": "This sort of defect wasn't checked systematically, but donors' levels deeper than 0.1 eV were 0.3 eV from measured ones on average, and anion vacancies' 0.5 eV."}}, "run_times": {"this_property": ["Our DFT code, r²SCAN single point, 2 runs (6 atoms): 6 s (48 k-points) and 10 s (200 k-points) on 4 vCPUs (AMD EPYC).", "Our DFT code, r²SCAN single point with band energies, 3 runs (6 atoms, 48 k-points): from 6 s (bands at 11 k-points) to 11 s (bands at 77 k-points) on 4 vCPUs (AMD EPYC), summing to 24 s.", "Our DFT code, HSE06 single point with band energies (6 atoms, 32 k-points, bands at 4 k-points): 47 s on 16 vCPUs (Intel Xeon).", "Our DFT code, r²SCAN single point with band energies (6 atoms, 5×5×5 k-mesh, bands at 4 k-points): 6 s on 4 vCPUs (Intel Xeon).", "Our DFT code, r²SCAN DFPT Γ-point phonons, permittivity and Born charges with their ground state (6 atoms, 48 k-points, further k-points of its own for the field's response): 17 s on 16 vCPUs (Intel Xeon).", "pydefect, finite-size charge corrections, 19 runs: 1 to 5 s each on 4 vCPUs (AMD EPYC), summing to 43 s.", "Its runs, timed or not, include those on the perfect crystal, and the semilocal search for the defect's structures."]}}